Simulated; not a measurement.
{"fragment": "SiBrI3", "formula": "SiBrI3", "face": "NbSi₂(10-12)", "about": "Part of a network of reactions for the thermal atomic layer deposition of NbSi2 on itself. The slab was cut from the crystal at rev-vdW-DF2's lattice (a = 4.810, c = 6.607 Å), and is 7.6 Å thick, with its lowest 52% of atoms held and Si outermost. In rev-vdW-DF2 it had the lowest surface energy, by only 1 to 3%, of 24 endings of 6 low-index faces that aren't polar, each in its smallest cell, at chemical potentials midway between those of the film's equilibria with its two neighbouring solids. In rev-vdW-DF2's tests of this slab with Cl, CO and an adatom, a finer k-mesh than the energies' moved an energy of adsorption by up to 0.006 eV (0.5%), a wider cell (where the site was the same) by 0.01 eV (1.0%), and more held layers by 0.03 eV (2.5%), where the percentages are of those energies' mean size.", "method": "Plane-wave PAW DFT. rev-vdW-DF2 made the structures and vibrations, from starts that learned potentials proposed, and r²SCAN+rVV10, optB88-vdW and RPBE are single points on those structures. optB88-vdW is close kin to rev-vdW-DF2, so their agreement shows little, and RPBE has no dispersion, so it binds large fragments too weakly. A star marks what is adsorbed. Each fragment is alone in its cell on a clean face, where a film that grows is crowded and rough. Energies are electronic, with no zero-point energy unless they say so. The slab is Nb27Si60, with its lowest 45 atoms held, in a cell of 1.53 nm² by 27.5 Å, with a dipole correction. Its k-mesh is 2×2 shifted for structures and 3×3 shifted for energies, which are extrapolated from a Gaussian smearing of 0.2 eV. Each energy had a search for lower electronic states. rev-vdW-DF2's also tested for a magnet, and the other methods have spin only where it found one. Free molecules and solids were relaxed in rev-vdW-DF2 too, in cells and meshes of their own, and each method has one cutoff for them and the slab. Atoms count as bonded within 1.22 times the sum of their covalent radii plus 0.1 Å, and hollows of different stacking aren't told apart. Wavenumbers are with the slab held still, so by the reduced mass the stretch of a bond to one of its atoms is too low, by up to about half where that atom is much the lighter.", "search": "The learned potential PET-MAD relaxed 112 starts, which were made by bringing the free molecule down onto the face, so a form that lies behind a barrier isn't among them. It then tried 96 changes to the lowest. Another learned potential relaxed 144 more starts. DFT relaxed 5 of the proposed structures.", "known_errors": ["Against 9 binding energies of H, O and small molecules on Ru, Rh and Ir, derived from measurements, the mean absolute error was 0.33 eV (29% of the mean size) in rev-vdW-DF2, 0.49 (43%) in r²SCAN+rVV10, 0.33 (29%) in optB88-vdW and 0.29 (25%) in RPBE. In rev-vdW-DF2, all of them were too strong. RPBE's error is mostly that of NH₃ and two alkanes, which it binds too weakly or not at all. In rev-vdW-DF2, 7 differences between them of over 0.2 eV (0.61 on average) were 25% off, and 100% had the right sign. So rev-vdW-DF2 missed our pass mark (0.2 eV and 25%, with differences under 50% off and 85% right in sign). Trends between faces are barely tested. No measured case had a halogen, a precursor or a large ligand, or was on Mo or a compound.", "A random 75 early fragments were searched again, about three times as hard and from another seed. In rev-vdW-DF2 that found a state over 0.1 eV lower (3% of a mean formation energy) in 6 of them, by at most 0.8 eV. The larger ones among them had had about 50 to 65 starts on PET-MAD, where later ones have 112."], "first_starts_that_became_something_else_on_PET-MAD": {"SiBrI2* + I*": 11, "SiBrI* + 2 I*": 3, "SiI2* + Br* + I*": 1, "SiI3* + Br*": 1, "others": 1}, "adsorption_energy_eV": {"reaction": "SiBrI3(g) → SiBrI3*", "rev-vdW-DF2": -0.89, "r²SCAN+rVV10": -0.8, "optB88-vdW": -0.93, "RPBE": 0.31, "range": "1.24 eV, 169% of their mean size (0.13 eV without RPBE)", "signs": "differ, but only by RPBE's"}, "formation_energy_eV": {"reaction": "HBr(g) + SiH4(g) + 3 HI(g) → SiBrI3* + 4 H2(g)", "rev-vdW-DF2": -3.63, "r²SCAN+rVV10": -3.64, "optB88-vdW": -3.75, "RPBE": -2.08, "range": "1.67 eV, 51% of their mean size (0.12 eV without RPBE)", "signs": "agree"}, "desorption": {"about": "Whole, by detailed balance with an ideal gas, assuming that every collision sticks with no barrier, on 15 sites a nm². It may react sooner. The adsorbate's atoms vibrate harmonically on a rigid slab, with imaginary modes and those under 50 cm⁻¹ raised to that, which understates the entropy of what is loosely bound.", "°C": [200, 300, 400], "rev-vdW-DF2_zero_point_change_on_adsorbing_eV": 0.0, "free_energy_of_adsorption_at_10_Pa_eV": {"rev-vdW-DF2": [0.45, 0.71, 0.97], "r²SCAN+rVV10": [0.54, 0.8, 1.06], "optB88-vdW": [0.41, 0.67, 0.93]}, "log10_rate_constant_per_s": {"rev-vdW-DF2": [8.3, 9.8, 10.8], "r²SCAN+rVV10": [9.3, 10.6, 11.4], "optB88-vdW": [7.9, 9.4, 10.5], "range": [1.4, 1.2, 0.9]}, "unbound_at_this_structure_or_too_weakly_bound_for_a_rate_in": ["RPBE"]}, "in_rev-vdW-DF2": {"bonded": "I to 1 Nb and 1 Si", "bonds_to_the_slab_Å": {"I5–Nb(s)": [2.94], "I5–Si(s)": [2.96]}, "own_bonds_Å": {"Br1–Si2": 2.24, "Si2–I3": 2.48, "Si2–I4": 2.52, "Si2–I5": 2.66}, "bader_charge_e": -0.17, "bader_charges_e": {"Br1": -0.6, "Si2": 1.38, "I3": -0.34, "I4": -0.34, "I5": -0.26}, "work_function_eV": {"clean": 4.98, "with_it": 4.71}, "d_band_centre_of_the_bonded_atoms_when_clean_eV": 0.64, "largest_move_of_a_slab_atom_Å": 0.17, "wavenumbers_cm-1": "15 18 22 27 32 40 54 67 76 79 102 120 301 346 420", "poses_and_their_eV_above_it_on_the_structures_mesh": [["I to 1 Nb and 1 Si", 0.0], ["I to 1 Nb and 1 Si", 0.05], ["I to 1 Nb and 1 Si; I to 1 Nb", 0.08], ["I to 1 Nb", 0.11]], "structure_Å": "Br1 0.00 0.00 5.85; Si2 0.41 0.04 3.65; I3 1.94 1.83 2.89; I4 1.43 -2.16 2.95; I5 -1.79 0.19 2.17; Nb(s) -1.03 0.48 -0.65; Si(s) -3.42 -0.74 -0.12"}, "run_times": ["a search for a fragment's poses with the learned potential PET-MAD (92 atoms): 616 s on 16 vCPUs (AMD EPYC).", "relaxations with a learned potential, and not DFT (92 atoms): 21 s on one shared H100.", "rev-vdW-DF2 relaxation of a slab, 6 runs (87 to 92 atoms): 33 to 158 s each on 16 vCPUs (AMD EPYC, Intel Xeon).", "rev-vdW-DF2 single point on a slab, with a search for lower electronic states, 3 runs (87 to 92 atoms): 26 to 379 s each on 16 vCPUs (AMD EPYC, Intel Xeon).", "r²SCAN+rVV10 single point on a slab, with a search for lower electronic states, 2 runs (87 to 92 atoms): 167 to 252 s each on 16 vCPUs (AMD EPYC, Intel Xeon).", "optB88-vdW single point on a slab, with a search for lower electronic states, 2 runs (87 to 92 atoms): 54 to 63 s each on 16 vCPUs (AMD EPYC).", "RPBE single point on a slab, with a search for lower electronic states, 2 runs (87 to 92 atoms): 49 to 130 s each on 16 vCPUs (AMD EPYC, Intel Xeon).", "rev-vdW-DF2 force constants of an adsorbate by finite differences in the DFT code (92 atoms): 457 s on 16 vCPUs (AMD EPYC)."]}